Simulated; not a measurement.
{"formula": "PbSe3", "space_group": "P2_1/m", "property": "quasiparticle band gap", "method": {"name": "G₀W₀ from HSE06, without phonons or spin–orbit coupling", "program": "dft", "known_error": "In our tests on nine simple compounds of Tl, Pb or Bi, G₀W₀ from r²SCAN was 0.7 eV too wide on average without spin–orbit coupling, and a start from HSE06 adds about 0.25 eV."}, "notes": ["Spin–orbit coupling on Pb can narrow the gap by tenths of an eV or more where its p or d states form a band edge, above all a degenerate one.", "The DFT code gives the quasiparticle levels, and our own scripts extrapolate them in plane waves and k-points and interpolate them onto a denser mesh of k-points.", "Coordinates of k are in the reciprocal axes of the conventional cell."], "caution": "Some of these results are doubtful; see the notes after them.", "structure": {"cell": {"a": 6.066, "b": 4.195, "c": 9.632, "beta": 105.53}, "sites": [["Pb", "2e", 0.2191, 0.25, 0.4126], ["Se", "2e", 0.6929, 0.25, 0.3772], ["Se", "2e", 0.7371, 0.25, -0.0548], ["Se", "2e", 1.0277, 0.25, 0.8506]], "relaxed_in": "r²SCAN+rVV10", "starting_structure": "a calculated one from the Alexandria database"}, "values": {"band_gap_eV": 0.66, "gap_type": "indirect, but nearly direct", "valence_top_at": "near k = (0.43, 0.24, −0.05)", "conduction_bottom_at": "near k = (0.32, 0, −0.37)", "least_direct_gap_eV": 0.7, "least_direct_gap_at": "near k = (0.39, 0, −0.44)", "numerical_error_eV": 0.06, "quasiparticle_weight_at_valence_top": 0.76, "quasiparticle_weight_at_conduction_bottom": 0.75, "gap_between_the_same_states_in_HSE06_eV": 0.46, "gap_between_the_same_states_with_bare_exchange_eV": 3.6, "band_gap_with_spin_orbit_eV": null}, "ground_state": {"method": "r²SCAN+rVV10", "program": "dft", "energy_above_hull_meV_per_atom": 93, "band_gap_eV": 0.3, "band_gap_with_spin_orbit_eV": 0.25, "magnetic_order": "none"}, "notes_on_the_results": {"notes": ["Other k-points, in another valley or along a flat band, lie so near an edge in energy that whether the gap is direct is too close to tell. Taken at face value, the valence band is 0.01 eV lower at a point near k = (0.41, 0.01, −0.5) than at a point near k = (0.43, 0.24, −0.05).", "On 64 k-points, with the screening and the empty bands cut off at 100 eV, G₀W₀'s gap is an unconverged 0.64 eV. Extrapolating the mesh, from 32 and 64 points, changes that by +0.02 eV. Extrapolating the basis, by runs with harder PAW files and cutoffs of up to 260 eV on a coarser mesh, and by a remainder that is fitted to higher cutoffs in small cells, changes it by −0.01 eV. An edge lies between the mesh's points, where the correction is interpolated. The numerical error is about ±0.06 eV, mostly from the basis.", "The gap with spin–orbit coupling isn't given as a value. The coupling leaves r²SCAN with a least direct gap of 0.28 eV, too narrow to rule out an inversion of the bands. Adding its shifts all the same would leave 0.60 eV, which may be far out. If the bands are inverted, the shifts go to the wrong states, and that figure is too wide by about twice r²SCAN's inverted gap.", "The remaining notes are on the crystal's structure and ground state.", "The crystal's relaxation moved far from the starting structure."]}, "run_times": {"this_property": ["G₀W₀@HSE06 quasiparticle energies with their ground state, 4 runs (8 atoms): from 23 s (4 k-points, 647 bands, 105 eV screening cutoff) to 82 s (4 k-points, 2,318 bands, 260 eV screening cutoff) on 16 vCPUs (AMD EPYC), summing to 3.0 min.", "G₀W₀@HSE06 quasiparticle energies with their ground state (8 atoms, 64 k-points, 598 bands, 100 eV screening cutoff): 35 s on 60 vCPUs (Intel Xeon).", "G₀W₀@HSE06 quasiparticle energies with their ground state (8 atoms, 4 k-points, 598 bands, 100 eV screening cutoff): 40 s on 4 vCPUs (AMD EPYC).", "r²SCAN+rVV10 single point with band energies, 2 runs (8 atoms, 100 k-points): 6 s (bands at 5 k-points) and 10 s (bands at 22 k-points) on 4 vCPUs (AMD EPYC 9R45).", "r²SCAN single point, 2 runs (8 atoms): 11 s (36 k-points) and 12 s (168 k-points) on 4 vCPUs.", "r²SCAN single point with band energies (8 atoms, 100 k-points, bands at 178 k-points): 11 s on 16 vCPUs (AMD EPYC).", "r²SCAN single point with band energies, 6 runs (8 atoms): from 7 s (100 k-points, bands at 5 k-points) to 17 s (100 k-points, bands at 72 k-points) on 4 vCPUs, summing to 65 s.", "r²SCAN+SOC single point with band energies (8 atoms, 72 k-points, with a search for the band edges over many further k-points): 4 s on one H100 GPU.", "r²SCAN+SOC single point with band energies (8 atoms, 72 k-points, bands at 9 k-points): 13 s on 16 vCPUs (Intel Xeon 6975P-C).", "Together these used 99 vCPU-minutes and 4 s of an H100."]}}